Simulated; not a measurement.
{"layers_of": "CH", "formula": "CH", "series": "Only the coverage changes.", "face": "C54-TiSi₂(111)", "about": "Part of a network of reactions for the thermal atomic layer deposition of TiSi2 on itself. The slab was cut from the crystal at rev-vdW-DF2's lattice (a = 4.805, b = 8.267, c = 8.541 Å), and is 6.9 Å thick, with its lowest 42% of atoms held and Si outermost. In rev-vdW-DF2 it had the lowest surface energy of 26 endings of 9 low-index faces that aren't polar, each in its smallest cell, at chemical potentials midway between those of the film's equilibria with its two neighbouring solids. In rev-vdW-DF2's tests of this slab with Cl, CO and an adatom, a finer k-mesh than the energies' moved an energy of adsorption by up to 0.01 eV (1.1%), a wider cell (where the site was the same) by 0.006 eV (0.5%), and more held layers by 0.04 eV (3.5%), where the percentages are of those energies' mean size. The film is taken to be this form of the crystal, though it may grow in another, or be amorphous.", "method": "Plane-wave PAW DFT in our DFT code. rev-vdW-DF2 made the structures and vibrations, from starts that learned potentials proposed, and r²SCAN+rVV10, optB88-vdW and RPBE are single points on those structures. optB88-vdW is close kin to rev-vdW-DF2, so their agreement shows little. RPBE has no dispersion, so it binds large fragments too weakly, to the slab and to each other. A star marks what is adsorbed. Energies are electronic, with no zero-point energy unless they say so. PET-MAD ran with D3 dispersion. The slab is Ti24Si48, with its lowest 30 atoms held, in a cell of 1.36 nm² by 22.5 Å, with a dipole correction. Its k-mesh is 2×2 shifted for structures and 3×3 for energies, which are extrapolated from a Gaussian smearing of 0.2 eV. Each energy had a search for lower electronic states. rev-vdW-DF2's also tested for a magnet, and the other methods have spin only where it found one. Each layer is the lowest that was found with every copy whole and touching the slab, and with no atom of the slab over about 1.8 Å from its site. It has to repeat with the cell, so an order that doesn't fit is missed. Copies may not come within bonding distance, of about 1.25 single bonds, except by metal, Si or B atoms, or as bare P. Nothing here tests a layer against breaking up, or against a compound of the film.", "known_errors": ["Against 9 binding energies of H, O and small molecules on Ru, Rh and Ir, derived from measurements, the mean absolute error was 0.33 eV (29% of the mean size) in rev-vdW-DF2, 0.49 (43%) in r²SCAN+rVV10, 0.33 (29%) in optB88-vdW and 0.29 (25%) in RPBE. In rev-vdW-DF2, all of them were too strong. RPBE's error is mostly that of NH₃ and two alkanes, which it binds too weakly or not at all. In rev-vdW-DF2, 7 differences between them of over 0.2 eV (0.61 on average) were 25% off, and 100% had the right sign. So rev-vdW-DF2 missed our pass mark (0.2 eV and 25%, with differences under 50% off and 85% right in sign). Trends between faces are barely tested. No measured case had a halogen, a precursor or a large ligand, or was on Mo or a compound.", "Against the 7 densest layers seen in vacuum on Ru and Rh, the mean absolute error was 0.10 of a layer (17% of the mean size) in rev-vdW-DF2, 0.14 (23%) in r²SCAN+rVV10, 0.10 (17%) in optB88-vdW and 0.08 (14%) in RPBE. Ours end where one more molecule binds by under 30 kT, partly at assumed temperatures, and Cl's and Br's were 56% and 31% too dense in rev-vdW-DF2, though slow sticking may limit the measured ones. Against 2 measured falls of binding with coverage on Ru, the mean absolute error was 0.18 eV (41% of the mean size) in rev-vdW-DF2, 0.15 (34%) in r²SCAN+rVV10, 0.18 (40%) in optB88-vdW and 0.07 (16%) in RPBE. So rev-vdW-DF2 met our pass mark (20% in the layers, and 0.2 eV and 50% in the falls). No measured case was of a large ligand, or on Mo or a compound.", "For 42 random fragments and faces, a search twice as long from another seed differed by 0.010 eV a copy on average over 216 counts (4% of their mean change with coverage), and 0.24 at worst, where no atom of the slab had moved by over 0.8 Å. Where one had, it was 0.037 eV a copy on average over 69 counts (11% of their mean change with coverage), and 0.23 at worst.", "In 54 random cases with no spin in the narrower cells, VASP's r²SCAN+rVV10 gave the changes in a copy's mean energy with coverage within 0.011 eV of this program's on average (2.4% of their mean size), and 0.05 eV at worst."], "search": "At each count the learned potential PET-MAD began 64 to 112 relaxations, of ordered and random arrangements and of changes to the lowest. Another learned potential also ranked the lowest, with short anneals. DFT relaxed up to 4 of each count, and a lower one may exist.", "reaction": "CH4(g) → CH* + 1.5 H2(g)", "how_to_read": "A further copy's energy is the mean for those added since the row before. Structures have z from the clean slab's highest atom. Distances between copies leave out H. Only the last listed copy vibrates, with everything else still, and it needn't be a typical one.", "clean_face_in_rev-vdW-DF2": {"sides_Å": [[11.89, 0.0], [-3.26, 11.46]], "repeats_of_its_smallest_cell": 6, "work_function_eV": 4.68, "highest_atoms_Å": "Si 5.89 2.70 -2.36; Si -0.05 2.70 -2.36; Si 8.77 6.52 -2.36; Si 2.82 6.52 -2.36; Si 5.70 10.34 -2.36; Si -0.24 10.34 -2.36; Ti 1.99 1.18 -1.77; Ti 7.94 1.18 -1.77; Ti 4.87 5.00 -1.77; Ti -1.08 5.00 -1.77; Ti 1.80 8.82 -1.77; Ti 7.74 8.82 -1.77; Ti 4.92 0.45 -1.00; Ti 10.87 0.45 -1.00; Ti 7.80 4.27 -1.00; Ti 1.86 4.27 -1.00; Ti 4.73 8.09 -1.00; Ti -1.21 8.09 -1.00; Si 3.81 2.75 -0.64; Si 9.75 2.75 -0.64; Si 6.68 6.57 -0.64; Si 0.74 6.57 -0.64; Si 3.61 10.39 -0.64; Si -2.33 10.39 -0.64; Si 6.14 2.61 0.00; Si 0.20 2.61 0.00; Si 9.02 6.43 0.00; Si 3.07 6.43 0.00; Si 5.95 10.25 0.00; Si 0.01 10.25 0.00"}, "layers": [{"copies": 1, "per_nm²": 0.7, "each_further_copy_eV": {"rev-vdW-DF2": 1.1, "r²SCAN+rVV10": 1.23, "optB88-vdW": 1.12, "RPBE": 1.54, "range": "0.44 eV, 35% of their mean size (0.13 eV without RPBE)", "signs": "agree"}, "in_rev-vdW-DF2": {"copies_by_their_bonds": {"C to 2 Si and 2 Ti": 1}, "bonds_to_the_slab_Å": {"C–Si": "1.88 to 1.89", "C–Ti": "2.22 to 2.34"}, "mean_bader_charge_e": -1.78, "work_function_eV": 4.61, "largest_move_of_a_slab_atom_Å": 0.31, "the_last_copy's_wavenumbers_cm-1": "280 459 587 665 822 2962", "structure_Å": "C 9.64 4.38 0.21; H 10.03 4.25 1.23"}}, {"copies": 3, "per_nm²": 2.2, "each_further_copy_eV": {"rev-vdW-DF2": 1.0, "r²SCAN+rVV10": 1.12, "optB88-vdW": 1.01, "RPBE": 1.45, "range": "0.45 eV, 39% of their mean size (0.12 eV without RPBE)", "signs": "agree"}, "mean_of_all_copies_eV": {"rev-vdW-DF2": 1.03, "r²SCAN+rVV10": 1.16, "optB88-vdW": 1.05, "RPBE": 1.48}, "in_rev-vdW-DF2": {"copies_by_their_bonds": {"C to 2 Si and 2 Ti": 3}, "bonds_to_the_slab_Å": {"C–Si": "1.87 to 1.89", "C–Ti": "2.23 to 2.35"}, "to_the_nearest_other_copy_Å": "4.72 to 4.87", "mean_bader_charge_e": -1.81, "work_function_eV": 4.5, "largest_move_of_a_slab_atom_Å": 0.43, "the_last_copy's_wavenumbers_cm-1": "284 446 612 690 826 2955", "structure_Å": "C 0.89 0.56 0.17; H 1.31 0.46 1.19; C 0.74 8.17 0.16; H 1.16 8.02 1.17; C 3.74 4.33 0.22; H 4.12 4.18 1.24"}}, {"copies": 6, "per_nm²": 4.4, "each_further_copy_eV": {"rev-vdW-DF2": 0.97, "r²SCAN+rVV10": 1.1, "optB88-vdW": 0.98, "RPBE": 1.43, "range": "0.46 eV, 41% of their mean size (0.13 eV without RPBE)", "signs": "agree"}, "mean_of_all_copies_eV": {"rev-vdW-DF2": 1.0, "r²SCAN+rVV10": 1.13, "optB88-vdW": 1.01, "RPBE": 1.45}, "in_rev-vdW-DF2": {"copies_by_their_bonds": {"C to 2 Si and 2 Ti": 6}, "bonds_to_the_slab_Å": {"C–Si": "1.87", "C–Ti": "2.25 to 2.35"}, "to_the_nearest_other_copy_Å": "4.78", "mean_bader_charge_e": -1.82, "work_function_eV": 4.36, "largest_move_of_a_slab_atom_Å": 0.45, "the_last_copy's_wavenumbers_cm-1": "269 446 586 709 813 2948", "structure_Å": "C 6.89 0.50 0.17; H 7.31 0.36 1.18; C 3.82 4.32 0.17; H 4.24 4.18 1.18; C 0.75 8.14 0.17; H 1.17 8.00 1.18; C 0.94 0.50 0.17; H 1.36 0.36 1.18; C 9.76 4.32 0.17; H 10.18 4.18 1.18; C 6.69 8.14 0.17; H 7.11 8.00 1.18"}}, {"copies": 7, "per_nm²": 5.1, "mean_of_all_copies_eV": {"rev-vdW-DF2": 1.1, "r²SCAN+rVV10": 1.22, "optB88-vdW": 1.1, "RPBE": 1.56}, "in_rev-vdW-DF2": {"copies_by_their_bonds": {"C to 2 Si and 2 Ti": 5, "C to 1 Si and 3 Ti": 1, "C to 2 Si and 1 Ti": 1}, "bonds_to_the_slab_Å": {"C–Si": "1.84 to 1.89", "C–Ti": "2.11 to 2.45"}, "to_the_nearest_other_copy_Å": "2.84 to 4.61", "mean_bader_charge_e": -1.77, "work_function_eV": 4.23, "largest_move_of_a_slab_atom_Å": 0.88, "the_last_copy_is_bonded": "C to 2 Si and 1 Ti", "the_last_copy's_wavenumbers_cm-1": "426 505 581 649 816 3039", "structure_Å": "C 6.60 8.10 0.22; H 6.95 7.84 1.24; C 1.00 0.51 0.14; H 1.40 0.36 1.16; C 0.60 8.06 0.18; H 1.08 7.94 1.17; C 2.93 9.64 -0.21; H 2.74 9.35 0.83; C 9.78 4.32 0.14; H 10.20 4.20 1.16; C 3.81 4.39 0.16; H 4.24 4.26 1.17; C 4.96 1.63 0.63; H 4.62 1.61 1.68"}}, {"copies": 9, "per_nm²": 6.6, "mean_of_all_copies_eV": {"rev-vdW-DF2": 1.25, "r²SCAN+rVV10": 1.34, "optB88-vdW": 1.26, "RPBE": 1.67}, "in_rev-vdW-DF2": {"copies_by_their_bonds": {"C to 2 Si and 2 Ti": 6, "C to 2 Si and 1 Ti": 3}, "bonds_to_the_slab_Å": {"C–Si": "1.80 to 1.90", "C–Ti": "2.16 to 2.33"}, "to_the_nearest_other_copy_Å": "3.01 to 3.38", "mean_bader_charge_e": -1.77, "work_function_eV": 3.98, "largest_move_of_a_slab_atom_Å": 0.33, "the_last_copy_is_bonded": "C to 2 Si and 2 Ti", "the_last_copy's_wavenumbers_cm-1": "243 470 619 701 811 2970", "structure_Å": "C 3.70 4.49 0.16; H 4.11 4.41 1.18; C -0.74 6.13 0.18; H -0.47 5.79 1.19; C 7.83 5.62 0.71; H 7.60 5.43 1.76; C 8.27 2.31 0.18; H 8.54 1.96 1.19; C -1.18 9.44 0.71; H -1.42 9.25 1.76; C 4.96 1.80 0.71; H 4.72 1.61 1.76; C 0.83 0.67 0.16; H 1.24 0.59 1.18; C 6.58 8.31 0.16; H 6.99 8.23 1.18; C 2.14 9.95 0.18; H 2.41 9.61 1.19"}}, {"copies": 12, "per_nm²": 8.8, "mean_of_all_copies_eV": {"rev-vdW-DF2": 1.3, "r²SCAN+rVV10": 1.37, "optB88-vdW": 1.29, "RPBE": 1.72}, "in_rev-vdW-DF2": {"copies_by_their_bonds": {"C to 2 Si and 1 Ti": 7, "C to 2 Si and 2 Ti": 5}, "bonds_to_the_slab_Å": {"C–Si": "1.77 to 1.94", "C–Ti": "2.18 to 2.36"}, "to_the_nearest_other_copy_Å": "2.75 to 3.21", "mean_bader_charge_e": -1.82, "work_function_eV": 3.92, "largest_move_of_a_slab_atom_Å": 0.98, "the_last_copy_is_bonded": "C to 2 Si and 1 Ti", "the_last_copy's_wavenumbers_cm-1": "315 582 610 680 865 3036", "structure_Å": "C 4.69 9.53 0.67; H 4.48 9.31 1.72; C 8.02 2.37 0.18; H 8.20 2.01 1.20; C 7.82 10.03 0.11; H 8.00 9.66 1.13; C 4.88 1.91 0.66; H 4.64 1.69 1.71; C -1.07 6.91 1.05; H -1.03 7.35 2.05; C 1.87 9.98 0.14; H 2.05 9.64 1.17; C 2.09 2.40 0.16; H 2.29 2.08 1.19; C 1.88 5.68 0.79; H 1.98 5.30 1.81; C -1.28 9.63 0.67; H -1.51 9.49 1.73; C 4.96 6.26 0.05; H 5.11 5.87 1.08; C 10.83 1.90 0.68; H 10.63 1.66 1.73; C 7.82 5.73 0.71; H 7.48 5.44 1.72"}}, {"copies": 15, "per_nm²": 11.0, "mean_of_all_copies_eV": {"rev-vdW-DF2": 1.38, "r²SCAN+rVV10": 1.47, "optB88-vdW": 1.36, "RPBE": 1.81}, "in_rev-vdW-DF2": {"copies_by_their_bonds": {"C to 2 Si and 1 Ti": 9, "C to 2 Si and 2 Ti": 6}, "bonds_to_the_slab_Å": {"C–Si": "1.77 to 1.97", "C–Ti": "2.10 to 2.48"}, "to_the_nearest_other_copy_Å": "2.78 to 2.90", "mean_bader_charge_e": -1.76, "work_function_eV": 4.09, "largest_move_of_a_slab_atom_Å": 1.12, "the_last_copy_is_bonded": "C to 2 Si and 2 Ti", "the_last_copy's_wavenumbers_cm-1": "388 499 638 816 959 2869", "structure_Å": "C 4.91 6.20 -0.12; H 5.01 5.79 0.90; C 7.79 10.02 -0.12; H 7.89 9.61 0.90; C 1.78 10.52 1.35; H 1.80 11.16 2.23; C 0.99 8.01 0.06; H 1.31 7.96 1.12; C 7.68 5.86 0.70; H 7.27 5.57 1.68; C 2.01 5.49 0.75; H 2.26 5.15 1.76; C 11.03 1.67 0.75; H 11.27 1.33 1.76; C -1.34 9.68 0.70; H -1.74 9.39 1.68; C 7.92 2.88 1.35; H 7.94 3.52 2.23; C 4.80 2.04 0.70; H 4.40 1.75 1.68; C -1.10 6.70 1.35; H -1.07 7.34 2.23; C 10.00 4.18 0.06; H 10.32 4.14 1.12; C 2.04 2.38 -0.12; H 2.14 1.97 0.90; C 4.89 9.31 0.75; H 5.14 8.97 1.76; C 7.13 0.36 0.06; H 7.45 0.32 1.12"}}, {"copies": 16, "per_nm²": 11.7, "mean_of_all_copies_eV": {"rev-vdW-DF2": 1.5, "r²SCAN+rVV10": 1.6, "optB88-vdW": 1.46, "RPBE": 1.96}, "in_rev-vdW-DF2": {"copies_by_their_bonds": {"C to 2 Si and 1 Ti": 6, "C to 2 Si and 2 Ti": 4, "C to 2 Si and 2 Ti; H to 1 Ti": 4, "C to 1 Si and 1 Ti": 2}, "bonds_to_the_slab_Å": {"C–Si": "1.75 to 1.92", "C–Ti": "2.05 to 2.64", "H–Ti": "1.99 to 2.09"}, "to_the_nearest_other_copy_Å": "2.73 to 3.00", "copies_under_a_slab_atom": 2, "mean_bader_charge_e": -1.76, "work_function_eV": 4.04, "largest_move_of_a_slab_atom_Å": 1.5, "the_last_copy_is_bonded": "C to 2 Si and 1 Ti", "the_last_copy's_wavenumbers_cm-1": "249 562 742 771 1005 3001", "structure_Å": "C 0.35 3.66 0.52; H 0.05 4.35 1.32; C -0.88 6.64 0.30; H -0.53 6.44 1.33; C 7.80 6.24 0.85; H 7.47 5.91 1.83; C 6.29 3.66 0.52; H 5.99 4.35 1.32; C 7.05 0.87 0.05; H 7.93 1.59 -0.01; C 1.86 6.25 0.85; H 1.53 5.92 1.83; C 1.11 0.87 0.05; H 1.99 1.59 -0.01; C 8.40 9.84 -0.03; H 8.34 8.72 0.06; C 5.06 6.64 0.31; H 5.41 6.44 1.33; C -0.54 9.55 0.93; H -0.93 9.11 1.85; C 3.60 4.00 0.18; H 3.81 3.81 1.25; C 2.46 9.84 -0.03; H 2.40 8.72 0.06; C 4.46 0.75 1.33; H 3.51 1.19 1.68; C 5.41 9.56 0.93; H 5.01 9.11 1.85; C 9.54 4.00 0.18; H 9.75 3.81 1.25; C 10.40 0.75 1.33; H 9.46 1.19 1.68"}}, {"copies": 17, "per_nm²": 12.5, "mean_of_all_copies_eV": {"rev-vdW-DF2": 1.68, "r²SCAN+rVV10": 1.78, "optB88-vdW": 1.65, "RPBE": 2.11}, "in_rev-vdW-DF2": {"copies_by_their_bonds": {"C to 2 Si and 1 Ti": 5, "C to 2 Si and 2 Ti": 5, "C to 1 Si and 2 Ti": 2, "C to 2 Si and 3 Ti": 2, "C to 2 Si": 1, "C to 3 Si": 1, "C to 1 Si": 1}, "bonds_to_the_slab_Å": {"C–Si": "1.76 to 2.02", "C–Ti": "1.99 to 2.67"}, "to_the_nearest_other_copy_Å": "2.70 to 3.02", "mean_bader_charge_e": -1.66, "work_function_eV": 3.9, "moment_of_the_cell_μB": 1.78, "largest_move_of_a_slab_atom_Å": 1.36, "the_last_copy_is_bonded": "C to 2 Si and 3 Ti", "the_last_copy's_wavenumbers_cm-1": "332 351 638 682 941 2803", "structure_Å": "C -0.70 9.65 0.91; H -0.83 9.34 1.96; C 7.85 6.30 0.80; H 7.46 5.89 1.73; C 5.19 9.67 0.87; H 5.06 9.39 1.92; C 10.77 1.24 0.73; H 10.83 1.01 1.80; C 1.82 1.14 0.45; H 2.61 1.31 1.19; C -0.82 6.70 0.30; H -0.39 6.63 1.32; C 5.09 6.62 0.24; H 5.51 6.43 1.24; C 7.82 1.29 1.35; H 7.89 1.27 2.44; C 9.56 3.96 0.38; H 10.09 3.92 1.35; C 2.19 7.38 0.11; H 1.86 7.87 1.05; C 6.20 4.05 0.19; H 5.90 4.42 1.18; C 4.82 1.58 0.54; H 4.51 1.48 1.59; C 2.64 10.05 0.01; H 2.70 9.59 1.02; C 0.39 4.05 0.24; H 0.21 4.51 1.22; C 3.20 6.09 2.51; H 3.26 5.52 3.44; C 3.40 4.23 0.28; H 3.77 3.90 1.27; C 8.61 9.62 -0.14; H 8.66 9.09 0.85"}}], "denser_layers": "The search stopped once further copies bound over 3.5 eV more weakly than a lone one on PET-MAD. The last rows may lie past any real saturation.", "unevenness": "In rev-vdW-DF2 these counts lie above patches of a thinner and a denser layer: 9 (0.41 eV a cell). Either the copies gather into islands, or the denser layer rebuilds the face, or the cell or the search missed a lower arrangement.", "lower_structures": ["In rev-vdW-DF2, with 17 in the cell, a start in which two copies came within bonding distance ended 3.58 eV a cell lower, so that layer is at best metastable."], "whether_the_methods_agree_on_further_copies": {"margin_eV": 0.05, "on_each_member's_sign": {"agree": 3, "disagree": 0}, "on_each_pair's_order": {"agree": 2, "disagree": 0, "too_close_to_tell": 1}}, "doubts": ["Some of these results are doubtful; see the notes after them."], "notes_on_the_results": {"doubts": ["With 7, 12, 15, 16, 17 in the cell, atoms of the slab move by up to 1.5 Å, which the listed structures don't show. So those energies include a lifting of atoms or a rebuilding of the face, which wasn't searched for itself. They can lie several eV a cell above the lowest, so no further copy's energy is listed between such a row and the next."]}, "run_times": ["a search for a fragment's layers with the learned potential PET-MAD (108 atoms): 2,710 s on 16 vCPUs (AMD EPYC).", "anneals by molecular dynamics, and relaxations with a learned potential, and not DFT, 9 runs (74 to 106 atoms): 98 to 163 s each on one shared H100.", "relaxations with a learned potential, and not DFT, 9 runs (74 to 106 atoms): 1 to 2 s each on one shared H100.", "rev-vdW-DF2 relaxation of a slab in our DFT code, 36 runs (72 to 106 atoms): 25 to 353 s each on 16 vCPUs (AMD EPYC).", "rev-vdW-DF2 single point on a slab in our DFT code, with a search for lower electronic states, 11 runs (72 to 106 atoms): 15 to 388 s each on 16 vCPUs (AMD EPYC).", "r²SCAN+rVV10 single point on a slab in our DFT code, with a search for lower electronic states, 9 runs (72 to 104 atoms): 68 to 155 s each on 16 vCPUs (AMD EPYC).", "optB88-vdW single point on a slab in our DFT code, with a search for lower electronic states, 9 runs (72 to 104 atoms): 23 to 64 s each on 16 vCPUs (AMD EPYC).", "RPBE single point on a slab in our DFT code, with a search for lower electronic states, 9 runs (72 to 104 atoms): 28 to 50 s each on 16 vCPUs (AMD EPYC).", "rev-vdW-DF2 force constants of an adsorbate by finite differences in our DFT code, 9 runs (74 to 106 atoms): 168 to 329 s each on 16 vCPUs (AMD EPYC).", "rev-vdW-DF2 single point on a slab in our DFT code, with a search for lower electronic states (106 atoms): 169 s on 32 vCPUs (AMD EPYC).", "r²SCAN+rVV10 single point on a slab in our DFT code, with a search for lower electronic states (106 atoms): 194 s on 32 vCPUs (AMD EPYC).", "optB88-vdW single point on a slab in our DFT code, with a search for lower electronic states (106 atoms): 119 s on 32 vCPUs (AMD EPYC).", "RPBE single point on a slab in our DFT code, with a search for lower electronic states (106 atoms): 97 s on 32 vCPUs (AMD EPYC)."]}